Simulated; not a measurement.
{"formula": "LiPd2In", "space_group": "I4/mmm", "property": "electric field gradients and quadrupole couplings", "method": {"name": "r²SCAN", "program": "our DFT code", "known_error": "In our tests on 74 crystals, 83 quadrupole couplings of various elements lay typically 10% from the measured ones, and within 25% four times in five, though small ones can be far off."}, "notes": ["The gradients are for atoms at rest. Vzz is the tensor's principal value of largest size. A coupling is the size of eQVzz/h, for the isotope's tabulated quadrupole moment Q (Stone, IAEA, INDC(NDS)-0833, 2021).", "Spin–orbit coupling is left out, which can move the gradients at and beside In. In our tests it moved some heavy elements' by next to nothing, and Bi's in Bi₂Se₃ by over half.", "The gradient at Pd is what is left of large parts that cancel. In our repeats of gradients over 0.3 × 10²¹ V/m² that passed our other checks, our DFT code's and VASP's sizes differed by over a quarter at 3 of 36 sites of Pd and 12 of 55 of Pt."], "caution": "Some of these results are doubtful; see the notes after them.", "structure": {"cell": {"a": 4.18, "c": 7.095}, "sites": [["Li", "2a", 0, 0, 0], ["Pd", "4d", 0, 0.5, 0.25], ["In", "2b", 0, 0, 0.5]], "relaxed_in": "r²SCAN", "starting_structure": "a calculated one from the Open Quantum Materials Database"}, "values": {"sites": {"Li": {"Vzz_1e21_V_per_m2": -0.08, "asymmetry": 0.0, "isotope": "7Li", "quadrupole_coupling_size_MHz": 0.075, "highest_NQR_line_MHz": 0.037}, "Pd": {"Vzz_1e21_V_per_m2": 5.62, "asymmetry": 0.0, "isotope": "105Pd", "quadrupole_coupling_size_MHz": 89.7, "highest_NQR_line_MHz": 26.9}, "In": {"Vzz_1e21_V_per_m2": -5.69, "asymmetry": 0.0, "Vzz_axis": "along c", "isotope": "115In", "quadrupole_coupling_size_MHz": 106, "highest_NQR_line_MHz": 17.7}}}, "ground_state": {"method": "r²SCAN", "program": "our DFT code", "energy_above_hull_meV_per_atom": 0, "magnetic_order": "none"}, "notes_on_the_results": {"notes": ["By Löwdin's projections, In's p orbital along the axis of Vzz holds 0.83 electrons, and the two across it 0.73 each on average. These counts move charge from anions to cations, so they compare only between sites with like neighbours, and to about 0.03 electron. In our tests an imbalance of under 0.2 electron followed the gradient poorly.", "At Li and Pd, a coarser mesh of k-points may change the gradient by up to a quarter, or by 0.04 × 10²¹ V/m² where it is small.", "The remaining notes are on the crystal's structure and ground state.", "Learned potentials relaxed some other structures of this formula and put them higher, and DFT didn't calculate them, so one may still be lower."]}, "run_times": {"this_property": ["Our DFT code, r²SCAN single point with electric field gradients (4 atoms, 16,384 k-points): 11 s on 16 vCPUs (Intel Xeon).", "Our DFT code, r²SCAN single point with electric field gradients (4 atoms, 6,400 k-points): 37 s on 4 vCPUs (Intel Xeon).", "Our DFT code, r²SCAN single point (4 atoms, 3,456 k-points): 23 s on 4 vCPUs (Intel Xeon).", "Together these used 6.9 vCPU-minutes."]}}